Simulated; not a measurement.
{"formula": "C9H4Br3N", "space_group": "P2_1/c", "property": "effective masses", "method": {"name": "r²SCAN+rVV10 without spin–orbit coupling or phonons, as the bare bands' conductivity masses, averaged over each edge's carriers at 300 K", "program": "The DFT code and BoltzTraP2 26.3.1"}, "notes": ["A carrier's mass is the harmonic mean over directions.", "The distance to the next band is the least at one k-point, among the states within 0.1 eV of the edge.", "A density-of-states mass gives the effective density of states at 300 K, and can lie under the conductivity mass where a band isn't parabolic.", "Values are capped at 50 mₑ. A heavier mass is only rough, and the interpolation's noise can make it far too light.", "Coordinates of k are in the reciprocal axes of the conventional cell.", "The remaining notes are on the crystal's structure and ground state.", "In a crystal of molecules, the gap in r²SCAN+rVV10 was typically 35 to 45% narrower than by G₀W₀ in our tests."], "structure": {"cell": {"a": 3.882, "b": 12.164, "c": 19.736, "beta": 97.87}, "sites": [["C", "4e", -0.0027, 0.0411, 0.1956], ["C", "4e", 0.0283, 0.0806, 0.9028], ["C", "4e", 0.0997, 0.52, 0.3726], ["C", "4e", 0.1549, 0.6595, 0.6367], ["C", "4e", 0.1914, 0.5393, 0.7359], ["C", "4e", 0.2796, 0.6414, 0.7067], ["C", "4e", 0.3107, 0.5207, 0.8058], ["C", "4e", 0.409, 0.1976, 0.6923], ["C", "4e", 0.4893, 0.1001, 0.6591], ["H", "4e", 0.0673, 0.6176, 0.2809], ["H", "4e", 0.1153, 0.095, 0.9565], ["H", "4e", 0.2464, 0.0556, 0.3295], ["H", "4e", 0.2459, 0.259, 0.6638], ["N", "4e", 0.4774, 0.7183, 0.7433], ["Br", "4e", 0.2448, 0.7052, 0.0957], ["Br", "4e", 0.3223, 0.6307, 0.4304], ["Br", "4e", 0.31, 0.0833, 0.5657]], "relaxed_in": "r²SCAN+rVV10", "starting_structure": "a measured one from the Crystallography Open Database"}, "values": {"electron_mass_mₑ": 9.0, "electron_masses_by_direction_mₑ": {"along a": 3.2, "along b": "over 50", "normal to the ab plane": "over 50"}, "electron_density_of_states_mass_mₑ": 11, "effective_density_of_conduction_states_at_300_K_per_cm3": 9e+20, "conduction_bottom_at": "near k = (0, 0.22, 0)", "distance_to_the_next_conduction_band_eV": 0.0, "hole_mass_mₑ": 11, "hole_masses_by_direction_mₑ": {"at 2° from a": 5.7, "at 2° from the normal to the ab plane": 18, "along b": 20}, "hole_density_of_states_mass_mₑ": 9.3, "effective_density_of_valence_states_at_300_K_per_cm3": 7.1e+20, "valence_top_at": "near k = (0, 0.22, 0)", "distance_to_the_next_valence_band_eV": 0.0}, "ground_state": {"method": "r²SCAN+rVV10", "program": "dft", "energy_above_hull_meV_per_atom": 302, "magnetic_order": "none"}, "notes_on_the_results": {"notes": ["Electrons, whose edge lies at a point near k = (0, 0.22, 0): 3.21 mₑ along a, 52 along b and 380 normal to the ab plane, with a harmonic mean of 8.99. Their density-of-states mass, with all bands and valleys, is 10.9 mₑ. At the edge's own wavevector, the next band lies 0.01 eV higher. Among the states within 0.1 eV of the edge, that vertical distance falls to zero.", "The remaining notes are on the crystal's structure and ground state.", "Its volume ends 5% smaller than in the measured structure from which it began. The calculation leaves out thermal and zero-point expansion."], "on_the_method": {"known_error": "We have no test on crystals of molecules or on bands as narrow as its electrons' and holes', whose masses depend strongly on the functional, and whose real carriers often hop as small polarons."}}, "run_times": {"this_property": ["r²SCAN+rVV10 single point with band energies, 5 runs (68 atoms, 10 k-points): from 11 s (bands at 1 k-point) to 3.4 min (bands at 320 k-points) on 16 vCPUs (Intel Xeon), summing to 7.3 min.", "BoltzTraP2, band interpolation and Boltzmann transport (68 atoms, 12 bands, 69 irreducible k-points): 4 s on 4 vCPUs (Intel Xeon).", "Together these used 1.9 vCPU-hours."]}}